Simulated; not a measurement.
{"formula": "Zn2PdCl8", "space_group": "C2/m", "property": "relaxed structure and formation energy", "method": {"name": "r²SCAN+rVV10", "program": "dft", "known_error": "On crystals of molecules or chains in our tests, it missed measured formation enthalpies by 0.07 eV per atom and volumes by 3% on average. Its competing phases and elements may have used any of our builds. Put on one zero, their energies agreed within 0.13 meV per atom in nine of ten, but about one magnetic run in fifty ended in another state."}, "notes": ["The hull is built from a list of measured and predicted phases of these elements, in the same method. Most of those were relaxed by a learned potential and then loosely by DFT, which in a few left the potential's cell as it was.", "In our tests the cohesive energies of 22 transition metals missed by 0.4 eV per atom on average, and a compound carries its elements' errors in proportion.", "A label such as Cl1 counts that element's sites, in the structure's order.", "Our list of phases has no other structure of this formula, so none was compared.", "In our tests on compounds of Rh, Ir, Pd, Pt or Au with oxygen or a halogen, the gap in r²SCAN+rVV10 was typically 30 to 50% narrower than HSE06's, which may itself be too wide."], "values": {"formation_energy_eV_per_atom": -0.999, "energy_above_hull_meV_per_atom": 66, "cohesive_energy_eV_per_atom": 2.66, "band_gap_eV": 1.35, "gap_is_direct": false, "least_direct_gap_eV": 1.43, "density_g_per_cm3": 3.28, "volume_Å3_per_atom": 23.99, "magnetic_order": "none", "dimensions_of_bonding": 1, "is_polar": false, "nearest_neighbours_Å": {"Zn–Cl": 2.18, "Pd–Cl": 2.34}, "neighbours": {"Zn": "4 Cl (1 at 2.18, 1 at 2.29 and 2 at 2.33 Å) [ZnCl₄ tetrahedron, angles 88 to 119°]", "Pd": "6 Cl at 2.34 Å [PdCl₆ octahedron]", "Cl1": "1 Zn at 2.29 Å and 1 Pd at 2.34 Å (Zn–Cl–Pd 119°)", "Cl2": "1 Zn at 2.18 Å", "Cl3": "1 Zn at 2.33 Å and 1 Pd at 2.34 Å (Zn–Cl–Pd 91°)"}, "shortest_distances_of_other_pairs_Å": {"Zn–Pd": 3.34}, "lowest_mixture_of_other_formulas": [{"formula": "ZnPdCl6", "space_group": "P-31c", "share_of_atoms": 0.727, "formation_energy_eV_per_atom": -0.93, "structure_is_by_analogy": true}, {"formula": "ZnCl2", "space_group": "P4_2/nmc", "share_of_atoms": 0.273, "formation_energy_eV_per_atom": -1.424, "structure_is_from": "the Materials Project"}], "energy_above_that_mixture_meV_per_atom": 66}, "structure": {"cell": {"a": 12.909, "b": 6.826, "c": 5.993, "beta": 91.65}, "sites": [["Zn", "4i", 0.1627, 0, 0.443], ["Pd", "2a", 0, 0, 0], ["Cl", "4i", 0.1599, 0, 0.8247], ["Cl", "4i", 0.3279, 0, 0.3774], ["Cl", "8j", 0.0671, 0.2374, 0.2471]], "relaxed_in": "r²SCAN+rVV10", "before_relaxation": {"source": "a calculated one from the Alexandria database", "space_group": "C2/m", "cell": {"a": 13.774, "b": 7.346, "c": 6.134, "beta": 93.61}, "sites": [["Zn", "4i", 0.1605, 0, 0.444], ["Pd", "2a", 0, 0, 0], ["Cl", "4i", 0.148, 0, 0.8213], ["Cl", "4i", 0.3192, 0, 0.4218], ["Cl", "8j", 0.0695, 0.2223, 0.2438]]}}, "notes_on_the_results": {"notes": ["DFT reaches this structure both by itself and after a learned potential has taken the relaxation's first steps. No distortion of lower symmetry was looked for, except any that an order of spins or orbitals brings, so the crystal may be unstable against one.", "Through its 4 Cl, Zn shares an edge with 1 Pd, and a corner with 1 Pd. Through its 6 Cl, Pd shares edges with 2 Zn, and corners with 2 Zn.", "The strongest bonds, judged by their lengths, form chains, and the shortest contact between those is Cl–Cl at 3.15 Å.", "The formation energy is relative to hcp Zn, fcc Pd (ferromagnetic in r²SCAN+rVV10, unlike the real metal; the moments lower that metal by about 10 meV per Pd atom) and Cl₂ molecules.", "No moments survive from a start with parallel spins.", "The band gap is indirect, from a point near k = (0.03, 0, 0.08) to a point near k = (0.43, 0, 0.46). The least direct gap lies at a point near k = (0.58, 0, −0.21). Here k is in the reciprocal axes of the conventional cell."]}, "run_times": {"relaxation_and_ground_state": ["The learned potential PET-MAD, first guess at the structure, which DFT may not use (11 atoms): 12 s on 4 vCPUs (Intel Xeon).", "r²SCAN+rVV10 single point, 2 runs (11 atoms, spin-polarised): 24 s (36 k-points) and 24 s (30 k-points) on 4 vCPUs (Intel Xeon).", "r²SCAN+rVV10 relaxation, 3 runs (11 atoms): from 6 s (36 k-points, 8 steps) to 11 s (160 k-points, 2 steps) on 16 vCPUs, summing to 28 s.", "r²SCAN+rVV10 relaxation (11 atoms, 24 k-points, 6 steps): 13 s on 4 vCPUs (Intel Xeon).", "r²SCAN+rVV10 single point with band energies (11 atoms, 32 k-points, bands at 77 k-points): 9 s on 16 vCPUs (Intel Xeon).", "r²SCAN+rVV10 single point with band energies, 2 runs (11 atoms, 32 k-points): 10 s (bands at 11 k-points) and 12 s (bands at 33 k-points) on 4 vCPUs (Intel Xeon).", "Together these used 16 vCPU-minutes."]}}